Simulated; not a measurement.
{"formula": "KAg2IBr8", "space_group": "P-1", "property": "magnetic ground state among collinear orders", "method": {"name": "r²SCAN+rVV10", "program": "dft", "known_error": "On insulators without a U in our tests, it told rightly whether a magnet has a net moment or is an antiferromagnet in 124 of 135, missed measured ordered moments by 0.4 μB on average, and gave an order to 9 of 22 that really have none. Its competing phases and elements may have used any of our builds. Put on one zero, their energies agreed within 0.13 meV per atom in nine of ten, but about one magnetic run in fifty ended in another state."}, "notes": ["The moments are spins alone, and a site's is that within a sphere whose radius is about 0.4 of its atom's shortest bond.", "A label such as Br2 counts that element's sites, in the structure's order.", "The values with spin–orbit coupling rest on a further run, with no atom moved and the spins started along c. All the others leave it out."], "caution": "Some of these results are doubtful; see the notes after them.", "structure": {"cell": {"a": 6.036, "b": 8.13, "c": 8.281, "alpha": 90.85, "beta": 94.25, "gamma": 109.32}, "sites": [["K", "1a", 0, 0, 0], ["Ag", "2i", 0.0028, 0.2506, 0.5007], ["I", "1c", 0, 0.5, 0], ["Br", "2i", 0.2625, 0.3445, 0.8451], ["Br", "2i", 0.2724, 0.5679, 0.4368], ["Br", "2i", 0.2508, 0.058, 0.4008], ["Br", "2i", 0.2792, 0.7854, 0.8596]], "relaxed_in": "r²SCAN+rVV10", "starting_structure": "a calculated one from the Alexandria database"}, "values": {"magnetic_order": "antiferromagnetic", "kind_of_order_is_decided_in_this_method": true, "net_moment_μB_per_formula_unit": 0.0, "site_moments_μB": {"Ag": [0.25, -0.25], "Br2": [0.24, -0.24], "Br3": [0.2, -0.2]}, "with_spin_orbit": {"sizes_of_spin_moments_μB": {"Ag": 0.25, "Br": {"from": 0.0, "to": 0.24}}}, "without_it_on_the_same_k_points": {"sizes_of_spin_moments_μB": {"Ag": 0.25, "Br": {"from": 0.0, "to": 0.24}}}, "list_of_orders": [{"order": "the ground state's order (spins opposed in none of the Ag–Ag pairs at 4.07 Å, all at 6.03 Å and all at 8.28 Å)", "energy_meV_per_magnetic_atom": -18.8}, {"order": "spins opposed in none of the Ag–Ag pairs at 4.07 Å, all at 6.03 Å and none at 8.28 Å", "energy_meV_per_magnetic_atom": -17.4}, {"order": "spins opposed in half of the Ag–Ag pairs at 4.07 Å, all at 6.03 Å and all at 8.28 Å", "energy_meV_per_magnetic_atom": -9.3}, {"order": "spins opposed in half of the Ag–Ag pairs at 4.07 Å, none at 6.03 Å and all at 8.28 Å", "energy_meV_per_magnetic_atom": -0.6}, {"order": "parallel spins", "energy_meV_per_magnetic_atom": 0}, {"order": "spins opposed in all of the Ag–Ag pairs at 4.07 Å, 1/3 at 6.03 Å and none at 8.28 Å", "energy_meV_per_magnetic_atom": 5.6}]}, "ground_state": {"method": "r²SCAN+rVV10", "program": "dft", "energy_above_hull_meV_per_atom": 70}, "notes_on_the_results": {"notes": ["By their coarse meshes of k-points, the list's energies can be several meV off.", "The crystal's relaxation moved far from the starting structure.", "Spins are parallel out to 4.07 Å, and opposed in all of the Ag–Ag pairs at 6.03 Å and in all at 6.09 Å. The spins form alternating (1 0 −1) layers, 4.9 Å apart.", "This is the lowest state found from 29 collinear starts. The list's distances and energies, per Ag, are from rougher runs with fewer k-points, on one structure close to the final one. With the two compared states relaxed and with the full k-points, this state lies 31 meV per Ag below the state without moments. The list leaves out further states, from +16.6 up.", "In r²SCAN+rVV10, a gap as narrow as this crystal's is often half the real one, or less."]}}